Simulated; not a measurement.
{"formula": "Cu4Au3Ge", "space_group": "P4/mmm", "property": "Mössbauer parameters", "of": {"nucleus": "197Au"}, "method": {"name": "r²SCAN", "program": "dft", "known_error": "Those of linear gold(I) were 11 to 38% too small, and those of square-planar gold(III) up to 1.9 mm/s off, most of all where the measured one is near zero."}, "notes": ["Spin–orbit coupling is left out, which can move the gradients at and beside Au. In our tests it moved some heavy elements' by next to nothing, and Bi's in Bi₂Se₃ by over half."], "structure": {"cell": {"a": 3.202, "c": 11.239}, "sites": [["Cu", "2g", 0, 0, 0.1274], ["Cu", "2g", 0, 0, 0.3841], ["Au", "1c", 0.5, 0.5, 0], ["Au", "2h", 0.5, 0.5, 0.2539], ["Ge", "1d", 0.5, 0.5, 0.5]], "relaxed_in": "r²SCAN", "starting_structure": "a calculated one from the Alexandria database"}, "values": {"sites": {"Au1": {"isomer_shift_mm_per_s": null, "quadrupole_splitting_mm_per_s": -0.9, "Vzz_1e21_V_per_m2": -8.49, "asymmetry": 0, "Vzz_axis": "along c (towards a neighbouring Au)"}, "Au2": {"isomer_shift_mm_per_s": null, "quadrupole_splitting_mm_per_s": -0.37, "Vzz_1e21_V_per_m2": -3.51, "asymmetry": 0, "Vzz_axis": "along c (along its bonds to Au and Ge)"}}}, "ground_state": {"method": "r²SCAN", "program": "dft", "energy_above_hull_meV_per_atom": 57, "magnetic_order": "none"}, "notes_on_the_results": {"notes": ["The parameters are for atoms at rest. Velocities are for the γ ray of 77.3 keV. The splitting has the sign of eQVzz, for the ground level's tabulated quadrupole moment Q of +547 mb (Stone, IAEA, INDC(NDS)-0833, 2021). A site's number counts its element's sites in the structure's order.", "At Au1 the isomer shift comes out as +1.52 mm/s.", "At Au2 the isomer shift comes out as +1.55 mm/s.", "By Löwdin's projections in the DFT code, Au1's d orbitals hold 9.77 electrons, and dxy + dx²−y² − (dxz + dyz)/2 − dz² is +0.02, with z along the axis of Vzz; Au2's d orbitals hold 9.74 electrons, and dxy + dx²−y² − (dxz + dyz)/2 − dz² is +0.04, with z along the axis of Vzz. These counts move charge from anions to cations, so they compare only between sites with like neighbours, and to about 0.03 electron. A positive imbalance makes Vzz more positive, but uneven p orbitals, which aren't counted, often outweigh it.", "The isomer shift is against a source in Pt, from the density at the nucleus by a straight line that is fitted to the measured shifts of 12 sites. It misses those by nearly a fifth of their range, so the shift isn't given as a value."]}, "run_times": {"this_property": ["r²SCAN single point with electric field gradients (8 atoms, 3,240 k-points): 3.0 min on 4 vCPUs (Intel Xeon).", "r²SCAN single point with electric field gradients on a coarser k-mesh as a check (8 atoms, 1,568 k-points): 56 s on 4 vCPUs (Intel Xeon).", "r²SCAN single point (8 atoms, 726 k-points): 20 s on 4 vCPUs (AMD EPYC).", "Together these used 17 vCPU-minutes."]}}